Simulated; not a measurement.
{"property": "XPS core-level shifts at a defect", "host": "In₀.₅Ga₀.₅As, with In and Ga in alternate (001) planes (the real alloy is mostly random)", "formula": "InGaAs2", "space_group": "P-4m2", "defect": "Be on a site of Ga next to an interstitial H", "symbol": "Be_Ga–H_i(0)", "charge": 0, "series": ["Core-level shifts of Be in In₀.₅Ga₀.₅As, with In and Ga in alternate (001) planes (the real alloy is mostly random)", "Core-level shifts of the host's atoms around a guest on a site of Ga next to an interstitial H in In₀.₅Ga₀.₅As, with In and Ga in alternate (001) planes (the real alloy is mostly random)"], "method": "Every value is calculated by DFT, and not measured, in the plane-wave PAW program VASP 6.6.1. The cell has 216 sites, on a lattice from r²SCAN in our DFT code, with one mean-value k-point, a cutoff of 410 eV, a finer grid for the density than usual and the PAW files As_GW, Be_GW, Ga_GW, H and In. The start is the lowest state of this charge in an earlier search of many sites, shapes and spins, in r²SCAN and HSE06. Its relaxation is in the meta-GGA r²SCAN, as a closed shell. That state's bonds, charges and core levels are used to choose at most three atoms, within 5.5 Å of the defect. On that structure, r²SCAN, the screened hybrid HSE06 and the GGA PBEsol give each one's binding energy as the difference of two total energies (ΔSCF), without and with a whole core hole. Its electron leaves the cell, the valence electrons relax, and the atoms and the other core electrons are held. The hole has no spin, and there is no spin–orbit coupling. Such an energy holds a constant of the PAW file, so only its shift is given, from a reference in the same supercell. Our own code aligns each cell with the perfect one by its far atoms' core levels, and takes out the potential of a charged defect's images, as Kumagai and Oba's point charges (Phys. Rev. B 89, 195205) in the crystal's calculated static permittivity. Bader charges are from critic2, with the smooth valence density summed in the whole density's basins, so they can differ from all-electron ones. The warm-ups start from neutral atoms' density, which in a charged cell draws a harmless warning from VASP's mixer (BRMIX).", "definitions": "A positive shift is to a higher binding energy. It's that between two peaks of one sample, with one Fermi level, in the limit of few defects. A defect that moves the Fermi level also moves all the peaks together, which isn't counted. A charged defect's own potential is counted, with no screening by free carriers or by a nearby defect of the other sign. The initial-state part is from the Kohn–Sham core level in the ground state, and the screening part is the rest, which is negative where the electrons screen the hole better than at the reference. The final state is the one that an SCF with a closed shell reached, and there are no satellites, widths or intensities. Few atoms lie beside a dilute defect, so a shift doesn't show that its peak could be seen. A small v is a vacancy.", "lab_check": "This method missed its lab check, whose mark was a mean miss of 25%. On 36 shifts of a host's atom with one or two known bonds changed, r²SCAN's mean miss was 0.63 eV, or 56% of the measured shifts' mean size (59% in HSE06 and 52% in PBEsol). Of the 34 that were measured at 0.3 eV or more, it gave 33 the right sign and 1 almost no shift, but it gave the smaller shift of Si–H in silicon the wrong sign. All are lines of O, C, Si, Ge or As, so no metal's line was checked, and none was measured at a lone defect in a bulk crystal. They are of the same bond at a surface, at an interface or in a film, where its strain, screening and charge differ. Our shift was too large in 13 of the 14 where our defect was charged (mostly O–H), and too small in 15 of the 22 where it was neutral. On 6 shifts between two forms of a guest, mostly in heavily doped or implanted samples, r²SCAN's mean miss was 2.55 eV (89%), with every sign right. Most of that miss is from two shifts in SiO₂ between forms of opposite charge, which it made about 2.5 times too large.", "known_error": "In our tests in r²SCAN, a cell about twice as large moved 35 shifts at 16 charged defects by a mean 0.02 eV (1.5% of their mean size) and at most 0.08, and 12 shifts at 6 neutral ones by a mean 0.04 eV (6%) and at most 0.15, at a deep defect in silicon. A cutoff of 600 eV with harder PAW files for the light elements moved 20 shifts by a mean 0.01 eV (0.7%). Like atoms' core levels in the perfect cells differ by up to 0.04 eV, and mostly by under 0.01, so a shift of under 0.1 eV means little. Searching 61 defects again, with three times the random moves, found a lower state at 7 of their 183 stable charges (4%).", "notes": ["H has no core level.", "With one k-point, atoms that should be alike beside a deep defect in silicon can differ in their places and shifts, and the most shifted of them is the one given. This host's narrow gap probably gives it the same error.", "For Be 1s, r²SCAN's initial-state shifts are rough, and so are its screening parts. The whole shifts aren't affected.", "This PAW file for As freezes the shallow 3d shell that holds the hole, which can put its shifts off, above all beside O or F. "], "lines": [{"line": "Be 1s", "atom": "Be1", "which": "the defect's own Be", "neighbours_in_r²SCAN": "3 As at 2.22 to 2.25 Å", "Bader_charge_in_r²SCAN_e": 1.55, "against": "the line of Be_Ga(-1) in the same crystal", "shift_eV": {"r²SCAN": 0.59, "HSE06": 0.64, "PBEsol": 0.53}, "agreement_between_methods": "The three methods agree on the sign. They span 0.11 eV, or 19% of their mean size.", "alignment_and_images_included_in_r²SCAN_eV": 0.16, "reference_sites_in_r²SCAN": [{"neighbours": "4 As at 2.32 Å", "Bader_charge_e": 1.54}]}, {"line": "As 3d", "atom": "As3", "which": "an As that is bonded to H, and is on or near a site of its own, 1.5 Å from the nearest part of the defect", "neighbours_in_r²SCAN": "1 H at 1.53 Å, 1 Ga at 2.47 Å and 2 In at 2.64 Å", "Bader_charge_in_r²SCAN_e": -0.26, "against": "the line of As in the perfect crystal", "shift_eV": {"r²SCAN": 0.53, "HSE06": 0.53, "PBEsol": 0.43}, "agreement_between_methods": "The three methods agree on the sign. They span 0.10 eV, or 20% of their mean size.", "parts_in_r²SCAN_eV": {"initial_state": 0.36, "screening": 0.17}, "alignment_and_images_included_in_r²SCAN_eV": -0.02, "reference_sites_in_r²SCAN": [{"neighbours": "2 Ga at 2.48 Å and 2 In at 2.63 Å", "Bader_charge_e": -0.69}]}, {"line": "As 3d", "atom": "As4", "which": "of the As at and around the defect, the one with the largest negative initial-state shift, which is on or near a site of its own, 2.2 Å from the nearest part of the defect", "neighbours_in_r²SCAN": "1 Be at 2.22 Å, 1 Ga at 2.46 Å and 2 In at 2.62 Å", "Bader_charge_in_r²SCAN_e": -1.03, "against": "the line of As in the perfect crystal", "shift_eV": {"r²SCAN": -0.13, "HSE06": -0.13, "PBEsol": -0.12}, "agreement_between_methods": "The three methods agree on the sign. They span 0.01 eV, or 8% of their mean size.", "parts_in_r²SCAN_eV": {"initial_state": -0.21, "screening": 0.08}, "alignment_and_images_included_in_r²SCAN_eV": -0.02, "reference_sites_in_r²SCAN": [{"neighbours": "2 Ga at 2.48 Å and 2 In at 2.63 Å", "Bader_charge_e": -0.69}]}], "structure_in_r²SCAN": {"shape": "One Be lies 0.55 Å from a 4-fold site of Ga, with 1 H at 1.91 Å and 3 As at 2.22 to 2.25 Å. One H lies between the sites, with 1 As at 1.53 Å. Those two atoms are 1.91 Å apart.", "largest_force_eV_per_Å": 0.03, "triplet_above_the_closed_shell_at_this_structure_and_k_point_eV": 1.2, "nearest_and_most_shifted_atoms": {"columns": "atom, x, y and z (Å from the defect's middle), Bader charge (e), and initial-state shift (eV; As 3d, Be 1s, Ga 2p and In 3d) from its own site in the perfect crystal, or for one of the defect's own atoms from its reference. The initial-state shifts of Ga and In are rough here, with the d shell frozen, which has moved them by up to 0.6 eV, or more than their size", "rows": ["Be1 0.843 -0.004 0.451 +1.55 +0.43", "H2 -0.843 0.005 -0.451 -0.30 –", "As3 -2.045 0.001 -1.395 -0.26 +0.36", "As4 2.428 0.004 -1.105 -1.03 -0.21", "As5 0.402 -1.965 1.453 -1.02 -0.16", "As6 0.403 1.961 1.453 -1.02 -0.16", "Ga7 -3.931 -0.003 0.196 +0.68 -0.04", "In8 -1.718 2.168 -2.860 +0.70 +0.05", "In9 -1.716 -2.165 -2.859 +0.70 +0.05", "Ga10 4.545 -0.003 0.157 +0.68 -0.08", "In11 2.438 -2.076 3.113 +0.70 -0.03", "In12 2.438 2.079 3.114 +0.70 -0.03", "As13 -3.774 2.073 1.529 -0.69 +0.03", "As14 -3.775 -2.078 1.529 -0.69 +0.03", "In15 2.459 -2.044 -2.742 +0.71 +0.01", "Ga16 0.409 -4.097 0.184 +0.69 +0.03", "As17 4.537 2.071 1.527 -0.70 -0.04"]}, "references": {"Be_Ga(-1)": "One Be lies on a 4-fold site of Ga, with 4 As at 2.32 Å."}, "primitive_cell_Å": ["4.1530 0.0000 0.0000", "0.0000 4.1530 0.0000", "0.0000 0.0000 5.9224"], "supercell_matrix": [[3, -3, 0], [3, 3, 0], [0, 0, 3]], "nearest_image_Å": 17.6}, "run_times": ["r²SCAN relaxation in VASP, with core levels and a triplet's single point, 2 runs (216 to 217 atoms): 878 to 1,015 s each on 16 vCPUs (AMD EPYC, Intel Xeon).", "r²SCAN relaxation of the perfect cell in VASP, with core levels (216 atoms): 1,506 s on 16 vCPUs (AMD EPYC).", "r²SCAN single point in VASP, and its Bader charges in critic2, 3 runs (216 to 217 atoms): 931 to 1,193 s each on 16 vCPUs (AMD EPYC, Intel Xeon).", "r²SCAN single points without a core hole and with each, in VASP, from a semilocal warm-up, 3 runs (216 to 217 atoms): 1,099 to 2,457 s each on 16 vCPUs (AMD EPYC).", "HSE06 single point without a core hole, in VASP, from a semilocal warm-up, 3 runs (216 to 217 atoms): 2,045 to 3,449 s each on 16 vCPUs (AMD EPYC).", "HSE06 single point with a core hole, in VASP, from a semilocal warm-up, 5 runs (216 to 217 atoms): 2,198 to 3,336 s each on 16 vCPUs (AMD EPYC, Intel Xeon).", "PBEsol single points without a core hole and with each, in VASP, from a semilocal warm-up, 3 runs (216 to 217 atoms): 655 to 1,661 s each on 16 vCPUs (AMD EPYC, Intel Xeon).", "PBEsol single point without a core hole, in VASP, from a semilocal warm-up (216 atoms): 262 s on 16 vCPUs (AMD EPYC)."]}